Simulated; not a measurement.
{"formula": "ZrAgB", "space_group": "R3m", "property": "relaxed structure and formation energy", "method": {"name": "r²SCAN", "program": "dft", "known_error": "On alloys and other crystals with few anions or none in our tests, it missed measured formation enthalpies by 0.05 eV per atom and volumes by 1.5% on average. Its competing phases and elements may have used any of our builds. Put on one zero, their energies agreed within 0.13 meV per atom in nine of ten, but about one magnetic run in fifty ended in another state."}, "notes": ["A learned potential took the relaxation's first steps, and DFT finished it. No distortion of lower symmetry was looked for, except any that an order of spins or orbitals brings, so the crystal may be unstable against one.", "The hull is built from a list of measured and predicted phases of these elements, in the same method. Most of those were relaxed by a learned potential and then loosely by DFT, which in a few left the potential's cell as it was.", "In our tests the cohesive energies of 22 transition metals missed by 0.4 eV per atom on average, and a compound carries its elements' errors in proportion.", "The states at the Fermi level are averaged over about 0.1 eV.", "A label such as Zr1 counts that element's sites, in the structure's order.", "The formation energy is relative to ω-Zr (lower in r²SCAN than its usual form), fcc Ag and α-rhombohedral B.", "Our list of phases has no other structure of this formula, so none was compared."], "structure": {"cell": {"a": 3.18, "c": 31.142}, "sites": [["Zr", "3a", 0, 0, 0], ["Zr", "3a", 0, 0, 0.1096], ["Ag", "3a", 0, 0, 0.2571], ["Ag", "3a", 0, 0, 0.5196], ["B", "3a", 0, 0, 0.3881], ["B", "3a", 0, 0, 0.7214]], "relaxed_in": "r²SCAN", "before_relaxation": {"source": "a calculated one from the Alexandria database", "space_group": "R3m", "cell": {"a": 3.185, "c": 31.609}, "sites": [["Zr", "3a", 0, 0, 0], ["Zr", "3a", 0, 0, 0.1083], ["Ag", "3a", 0, 0, 0.2571], ["Ag", "3a", 0, 0, 0.5181], ["B", "3a", 0, 0, 0.3875], ["B", "3a", 0, 0, 0.7208]]}}, "values": {"formation_energy_eV_per_atom": -0.49, "energy_above_hull_meV_per_atom": 83, "cohesive_energy_eV_per_atom": 5.41, "band_gap_eV": 0.0, "states_at_fermi_level_per_eV_per_atom": 0.37, "unenhanced_sommerfeld_coefficient_mJ_per_K2_per_mol_of_atoms": 0.86, "density_g_per_cm3": 7.67, "volume_Å3_per_atom": 15.15, "magnetic_order": "none", "dimensions_of_bonding": 3, "is_polar": true, "nearest_neighbours_Å": {"B–B": 1.84, "Zr–B": 2.51, "Ag–Ag": 2.87}, "neighbours": {"Zr1": "6 B at 2.51 Å, 3 Ag at 3.00 Å and 7 Zr (6 at 3.18 and 1 at 3.41 Å)", "Zr2": "6 B at 2.51 Å, 3 Ag at 3.01 Å and 7 Zr (6 at 3.18 and 1 at 3.41 Å)", "Ag1": "9 Ag (3 at 2.87 and 6 at 3.18 Å) and 3 Zr at 3.00 Å [cuboctahedron]", "Ag2": "9 Ag (3 at 2.87 and 6 at 3.18 Å) and 3 Zr at 3.01 Å [anticuboctahedron]", "B1": "3 B at 1.84 Å and 6 Zr at 2.51 Å", "B2": "3 B at 1.84 Å and 6 Zr at 2.51 Å"}, "lowest_mixture_of_other_formulas": [{"formula": "ZrB2", "space_group": "P6/mmm", "share_of_atoms": 0.5, "formation_energy_eV_per_atom": -1.063, "structure_is_from": "the Materials Project"}, {"formula": "ZrAg", "space_group": "P4/nmm", "share_of_atoms": 0.333, "formation_energy_eV_per_atom": -0.123, "structure_is_from": "the Materials Project"}, {"formula": "Ag", "share_of_atoms": 0.167}], "energy_above_that_mixture_meV_per_atom": 83}, "notes_on_the_results": {"notes": ["No lower state came from starting with parallel or opposed spins."]}, "run_times": {"relaxation_and_ground_state": ["The learned potential PET-MAD, first guess at the structure, which DFT may not use (6 atoms): 11 s on 4 vCPUs (Intel Xeon).", "r²SCAN single point, 10 runs: from 6 s (6 atoms, 432 k-points, light settings) to 32 s (12 atoms, 256 k-points, spin-polarised, light settings) on 4 vCPUs (Intel Xeon), summing to 2.6 min.", "r²SCAN single point, 2 runs (12 atoms, 216 k-points, spin-polarised, light settings): 20 to 36 s each on 16 vCPUs (Intel Xeon).", "r²SCAN relaxation (6 atoms, 432 k-points, 5 steps): 14 s on 4 vCPUs (Intel Xeon).", "r²SCAN relaxation (6 atoms, 1,024 k-points, 4 steps): 12 s on 16 vCPUs (Intel Xeon).", "r²SCAN single point with band energies (6 atoms, 432 k-points, bands at 276 k-points): 16 s on 4 vCPUs (Intel Xeon).", "Together these used 31 vCPU-minutes."]}}